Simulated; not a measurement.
{"formula": "BaIn6Ge2", "space_group": "P4/mmm", "property": "plasma frequency and Fermi velocity", "method": {"name": "r²SCAN", "program": "The DFT code and BoltzTraP2 26.3.1", "known_error": "In our tests on 28 metals, its plasma frequencies missed the measured ones by 13% in the median and were mostly too high, most of all in the magnets Fe and FeSn, at 1.7 and 2.6 times the measured."}, "notes": ["BoltzTraP2 interpolated the bands from 1386 irreducible k-points. The sums over the Fermi surface are at 300 K, without spin–orbit coupling. The plasma frequency is Drude's, unscreened. All electrons are taken to have one mean free path λ, which isn't calculated. Correlations that make electrons heavier are left out."], "values": {"plasma_frequency_eV": 5.4, "rms_fermi_velocity_1e5_m_per_s": 8.0, "resistivity_times_mean_free_path_1e-16_ohm_m2": 14.4, "lowest_plasma_frequency_eV": 5.28, "highest_plasma_frequency_eV": 5.46, "resistivity_times_mean_free_path_along_best_axis_1e-16_ohm_m2": 14.3, "resistivity_times_mean_free_path_along_worst_axis_1e-16_ohm_m2": 14.6}, "structure": {"cell": {"a": 4.638, "c": 11.24}, "sites": [["Ba", "1a", 0, 0, 0], ["In", "1b", 0, 0, 0.5], ["In", "1d", 0.5, 0.5, 0.5], ["In", "4i", 0, 0.5, 0.2774], ["Ge", "2h", 0.5, 0.5, 0.1128]], "relaxed_in": "r²SCAN", "starting_structure": "a calculated one from the Alexandria database"}, "ground_state": {"method": "r²SCAN", "program": "dft", "energy_above_hull_meV_per_atom": 108, "magnetic_order": "none"}, "notes_on_the_results": {"notes": ["The plasma frequency is 5.46 eV in the ab plane and 5.28 along c, with a root mean square of 5.40. On their own k-mesh, these sums have 0.47 states per eV and atom at the Fermi level.", "The resistivity times λ is 14.3 × 10⁻¹⁶ Ω m² in the ab plane and 14.6 along c, with a harmonic mean of 14.4."]}, "run_times": {"this_property": ["r²SCAN single point with band energies (9 atoms, 196 k-points, bands at 40 k-points): 25 s on 4 vCPUs (Intel Xeon).", "r²SCAN single point with band energies, 8 runs (9 atoms, 196 k-points): from 9 s (bands at 92 k-points) to 33 s (bands at 1,386 k-points) on 16 vCPUs (AMD EPYC), summing to 2.1 min.", "BoltzTraP2, band interpolation and Boltzmann transport, 5 runs (9 atoms, 5 bands): from 7 s (40 irreducible k-points) to 17 s (1,386 irreducible k-points) on 4 vCPUs (Intel Xeon), summing to 52 s.", "Together these used 39 vCPU-minutes."]}}